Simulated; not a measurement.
{"formula": "CrMnB", "space_group": "C2/c", "property": "relaxed structure and formation energy", "method": {"name": "r²SCAN", "program": "dft", "known_error": "On magnetic metals in our tests, it missed measured formation enthalpies by 0.08 eV per atom and volumes by 2% on average. Its competing phases and elements may have used any of our builds. Put on one zero, their energies agreed within 0.13 meV per atom in nine of ten, but about one magnetic run in fifty ended in another state."}, "notes": ["A learned potential took the relaxation's first steps, and DFT finished it. No distortion of lower symmetry was looked for, except any that an order of spins or orbitals brings, so the crystal may be unstable against one.", "The hull is built from a list of measured and predicted phases of these elements, in the same method. Most of those were relaxed by a learned potential and then loosely by DFT, which in a few left the potential's cell as it was.", "In our tests the cohesive energies of 22 transition metals missed by 0.4 eV per atom on average, and a compound carries its elements' errors in proportion.", "The states at the Fermi level are averaged over about 0.1 eV.", "r²SCAN puts the magnetic metals Cr, Fe and Co too low in energy beside many of their compounds, so one that has been made can seem unstable, most of all where that element is among its competing phases. In our tests, the formation energies of CoSb, Co₂P, Zr₂Co, HfCo₂, FeGe, FeSi and Cr₃Si lay about 0.1 to 0.2 eV per atom above measured ones, but those of Pt's alloys with Cr or Fe (CrPt₃, FePt, FePt₃ and Fe₃Pt) lay about as far below.", "r²SCAN can give a metal moments that are too large, or that the real one lacks, and can choose the wrong order."], "values": {"formation_energy_eV_per_atom": -0.253, "energy_above_hull_meV_per_atom": 60, "cohesive_energy_eV_per_atom": 4.55, "band_gap_eV": 0.0, "states_at_fermi_level_per_eV_per_atom": 0.39, "unenhanced_sommerfeld_coefficient_mJ_per_K2_per_mol_of_atoms": 0.91, "density_g_per_cm3": 6.9, "volume_Å3_per_atom": 9.45, "magnetic_order": "antiferromagnetic", "kind_of_order_is_decided_in_this_method": true, "net_moment_μB_per_formula_unit": 0.0, "dimensions_of_bonding": 3, "is_polar": false, "nearest_neighbours_Å": {"B–B": 1.89, "Cr–B": 2.18, "Mn–B": 2.18}, "neighbours": {"Cr": "4 B at 2.18 to 2.24 Å, 3 Cr (2 at 2.43 and 1 at 2.46 Å) and 8 Mn at 2.66 to 2.79 Å", "Mn": "4 B at 2.18 to 2.23 Å, 3 Mn (1 at 2.44 and 2 at 2.45 Å) and 8 Cr at 2.66 to 2.79 Å", "B": "1 B at 1.89 Å, 4 Mn at 2.18 to 2.23 Å and 4 Cr at 2.18 to 2.24 Å"}, "lowest_mixture_of_other_formulas": [{"formula": "MnB", "space_group": "Pnma", "share_of_atoms": 0.667, "formation_energy_eV_per_atom": -0.468, "structure_is_from": "the Materials Project"}, {"formula": "Cr", "share_of_atoms": 0.333}], "energy_above_that_mixture_meV_per_atom": 60}, "structure": {"cell": {"a": 7.338, "b": 4.199, "c": 8.213, "beta": 116.35}, "sites": [["Cr", "8f", 0.1696, 0.1248, 0.2547], ["Mn", "8f", 0.086, 0.384, 0.9156], ["B", "8f", 0.1117, 0.112, 0.5]], "relaxed_in": "r²SCAN", "before_relaxation": {"source": "a calculated one from the Open Quantum Materials Database", "space_group": "Fddd", "origin_choice": 2, "cell": {"a": 4.131, "b": 7.219, "c": 14.517}, "sites": [["Cr", "16f", 0.125, 0.2932, 0.125], ["Mn", "16g", 0.125, 0.125, 0.5433], ["B", "16g", 0.125, 0.125, 0.2502]]}}, "notes_on_the_results": {"notes": ["The crystal's relaxation began in space group Fddd with 12 atoms in the primitive cell, and didn't keep that symmetry.", "The formation energy is relative to antiferromagnetic bcc Cr, antiferromagnetic δ-Mn (lower in r²SCAN than its usual form) and α-rhombohedral B.", "Another structure of this formula, one from OQMD in space group Fddd, is level with the crystal, and has nearly the same volume."]}, "run_times": {"relaxation_and_ground_state": ["The learned potential PET-OMat, first guess at the structure, which DFT may not use (12 atoms): 12 s on 4 vCPUs (Intel Xeon).", "r²SCAN single point, 22 runs (12 atoms): from 9 s (320 k-points, light settings) to 46 s (320 k-points, spin-polarised, light settings) on 4 vCPUs, summing to 9.0 min.", "r²SCAN single point, 43 runs (spin-polarised): from 8 s to 62 s (both of those: 12 atoms, 320 k-points, light settings) on 16 vCPUs, summing to 20 min.", "r²SCAN relaxation, 6 runs (12 atoms, spin-polarised): from 15 s (384 k-points, 6 steps) to 51 s (384 k-points, 8 steps) on 16 vCPUs, summing to 3.0 min.", "r²SCAN single point with band energies, 2 runs (12 atoms, 864 k-points, bands at 465 k-points, spin-polarised): 43 to 78 s each on 16 vCPUs.", "Together these used 7.2 vCPU-hours."]}}